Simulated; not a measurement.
{"formula": "SrAgAlF6", "space_group": "P-31c", "property": "relaxed structure and formation energy", "method": {"name": "r²SCAN", "program": "dft", "known_error": "On oxides and halides in our tests, it missed measured formation enthalpies by 0.07 eV per atom and volumes by 1% on average. Its competing phases and elements may have used any of our builds. Put on one zero, their energies agreed within 0.13 meV per atom in nine of ten, but about one magnetic run in fifty ended in another state."}, "notes": ["A learned potential took the relaxation's first steps, and DFT finished it. No distortion of lower symmetry was looked for, except any that an order of spins or orbitals brings, so the crystal may be unstable against one.", "The hull is built from a list of measured and predicted phases of these elements, in the same method. Most of those were relaxed by a learned potential and then loosely by DFT, which in a few left the potential's cell as it was.", "In our tests the cohesive energies of 22 transition metals missed by 0.4 eV per atom on average, and a compound carries its elements' errors in proportion.", "The formation energy is relative to fcc Ag, fcc Sr (ferromagnetic in r²SCAN, unlike the real metal; the moments lower that metal by about 8 meV per Sr atom), fcc Al and F₂ molecules.", "Our list of phases has no other structure of this formula, so none was compared.", "r²SCAN puts Cu's and Ag's filled d levels too high, so such a compound's gap is typically 1 to 2 eV too narrow, and can close."], "values": {"formation_energy_eV_per_atom": -3.37, "energy_above_hull_meV_per_atom": 45, "cohesive_energy_eV_per_atom": 4.87, "band_gap_eV": 3.56, "gap_is_direct": true, "least_direct_gap_eV": 3.56, "density_g_per_cm3": 4.24, "volume_Å3_per_atom": 14.63, "magnetic_order": "none", "dimensions_of_bonding": 3, "is_polar": false, "nearest_neighbours_Å": {"Al–F": 1.82, "Ag–F": 2.42, "Sr–F": 2.45}, "neighbours": {"Ag": "6 F at 2.42 Å", "Sr": "6 F at 2.45 Å [SrF₆ octahedron, angles 86 to 94°]", "Al": "6 F at 1.82 Å [AlF₆ octahedron, angles 87 to 93°]", "F": "1 Al at 1.82 Å, 1 Ag at 2.42 Å and 1 Sr at 2.45 Å"}, "shortest_distances_of_other_pairs_Å": {"Ag–Al": 3.27}, "lowest_mixture_of_other_formulas": [{"formula": "Ag2AlF5", "space_group": "Immm", "share_of_atoms": 0.444, "formation_energy_eV_per_atom": -2.545, "structure_is_from": "Alexandria"}, {"formula": "SrAlF5", "space_group": "P2_1/c", "share_of_atoms": 0.389, "formation_energy_eV_per_atom": -4.056, "structure_is_from": "the Materials Project"}, {"formula": "SrF2", "space_group": "Fm-3m", "share_of_atoms": 0.167, "formation_energy_eV_per_atom": -4.24, "structure_is_from": "the Materials Project"}], "energy_above_that_mixture_meV_per_atom": 45}, "structure": {"cell": {"a": 5.661, "c": 9.487}, "sites": [["Ag", "2c", "1/3", "2/3", 0.25], ["Sr", "2b", 0, 0, 0], ["Al", "2d", "2/3", "1/3", 0.25], ["F", "12i", 0.0791, 0.3972, 0.6395]], "relaxed_in": "r²SCAN", "before_relaxation": {"source": "a calculated one from the Open Quantum Materials Database", "space_group": "P-31c", "cell": {"a": 5.429, "c": 9.55}, "sites": [["Ag", "2c", "1/3", "2/3", 0.25], ["Sr", "2b", 0, 0, 0], ["Al", "2d", "2/3", "1/3", 0.25], ["F", "12i", 0.0754, 0.3924, 0.6372]]}}, "notes_on_the_results": {"notes": ["Through its 6 F, Ag shares edges with 3 Al, and corners with 6 Sr. Through its 6 F, Sr shares corners with 6 Ag and 6 Al. Through its 6 F, Al shares edges with 3 Ag, and corners with 6 Sr.", "No moments survive from a start with parallel spins.", "The band gap is direct, at Γ."]}, "run_times": {"relaxation_and_ground_state": ["The learned potential PET-MAD, first guess at the structure, which DFT may not use (18 atoms): 19 s on 4 vCPUs (AMD EPYC).", "r²SCAN single point, 2 runs (18 atoms): 10 s (48 k-points, spin-polarised) and 13 s (196 k-points) on 4 vCPUs (AMD EPYC).", "r²SCAN relaxation (18 atoms, 48 k-points, 4 steps): 13 s on 4 vCPUs (AMD EPYC).", "r²SCAN single point with band energies (18 atoms, 48 k-points, bands at 51 k-points): 11 s on 16 vCPUs (AMD EPYC).", "r²SCAN single point with band energies (18 atoms, 48 k-points, bands at 3 k-points): 7 s on 4 vCPUs (AMD EPYC).", "Together these used 7.1 vCPU-minutes."]}}